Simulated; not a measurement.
{"formula": "RhGaGe", "space_group": "F-43m", "property": "optical response and colour of a metal", "method": {"name": "r²SCAN", "program": "dft", "known_error": "In our tests on 21 metals, its reflectance near 633 nm missed the measured one by 4 percentage points in the median, but by 19 to 28 in copper, TiN and AuAl₂, and in an earlier test by 38 in VN."}, "notes": ["The spectrum is that of independent particles, without local fields or spin–orbit coupling. The free electrons' damping isn't calculated, but taken as 0.1 eV. The transitions between bands are smeared by 0.1 eV, and their lifetimes, which would smooth peaks and dips, are left out.", "A reflectance is a flat surface's at normal incidence, and the colour is that of its mirror reflection in daylight. They and ε are means over polarisations. The film is free-standing and has that mean ε, and the sunlight is AM1.5G. The sphere is far smaller than the wavelength, and a value for a range is a mean over photon energy. The dip is the lowest clear local minimum from 390 to 750 nm, and its place is only rough.", "The lowest plasmon is taken as the first energy at which ε₁ rises through zero with an ε₂ under 2, or under 5 if that zero is sharp. The strongest peak of energy loss can lie far higher. Over 8 eV ε₁ often grazes zero, so the plasmon can be many eV wide, and another zero could have counted. Its energy hasn't been tested against measurement."], "structure": {"cell": {"a": 5.866}, "sites": [["Rh", "4a", 0, 0, 0], ["Ga", "4c", 0.25, 0.25, 0.25], ["Ge", "4d", 0.75, 0.75, 0.75]], "relaxed_in": "r²SCAN", "starting_structure": "a calculated one from the Alexandria database"}, "values": {"unscreened_plasma_energy_of_free_electrons_eV": 7.42, "lowest_plasmon_eV": 15.24, "interband_onset_eV": null, "reflectance_percent": {"450 nm": 51, "550 nm": 44, "633 nm": 54, "650 nm": 59}, "permittivity_at_633_nm": {"ε1": -4.6, "ε2": 8.7}, "dip_in_reflectance": {"wavelength_nm": 570, "reflectance_percent": 43}, "interband_ε2": {"0.5 eV": 36, "0.75 eV": 25, "1 eV": 16, "1.25 eV": 11, "1.5 eV": 10, "2 eV": 8.1, "3 eV": 15, "5 eV": 5.1}, "plasmonic_quality_−ε1/ε2_at_633_nm": 0.52, "colour_CIELAB": {"L*": 73, "a*": 5, "b*": -5, "C*": 7}, "sunlight_absorbed_by_an_opaque_piece_percent": 32, "daylight_through_a_10_nm_film_percent": 36, "absorption_of_a_small_sphere_in_water_um2_per_um3": {"400 to 700 nm": 19, "700 to 1350 nm": 4.7}, "mean_interband_ε2_from_800_to_2500_nm": 18}, "ground_state": {"method": "r²SCAN", "program": "dft", "energy_above_hull_meV_per_atom": 121, "magnetic_order": "none"}, "notes_on_the_results": {"notes": ["The mean ε₁ first rises through zero at 2.14 eV, but with an ε₂ of 10 that is too damped to count as a plasmon. The lowest zero that is sharp, or has little loss, is the plasmon at 15.24 eV.", "Up to 8 eV, the mean ε₂ of the transitions between bands has local peaks of 16 at 3.1 eV and 13 at 6.6 eV. It is already over 1 at 0.3 eV, the lowest energy that is looked at, so no onset is given. A clear window, in which it stays under 1 just above the plasmon, is looked for only where the plasmon lies under 5 eV.", "Between 0.5 and 5 eV, a small sphere of it in water absorbs with its most prominent peak at 4.12 eV, where its cross-section for each volume is 79 μm² per μm³ and ε is −2.5 + 5.4i. The sphere's plasmon needs ε₁ near −3.5 and a small ε₂."]}, "run_times": {"this_property": ["r²SCAN single point with independent-particle optics (3 atoms, 11×11×11 k-mesh, 44 bands, k·p interpolation between the k-points): 23 s on 4 vCPUs (Intel Xeon)."]}}